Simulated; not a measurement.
{"formula": "C18H16N2O", "space_group": "P-1", "property": "refractive index and optical absorption", "method": {"name": "r²SCAN+rVV10 by independent particles, moved to HSE06's gap, without excitons, local fields, phonons or spin–orbit coupling", "program": "dft", "known_error": "In our tests on three crystals of molecules or rare-gas atoms the refractive index was 6 to 9% too high, partly because their relaxed cells are denser than the measured ones."}, "notes": ["Local fields, which are strong in a molecule or a molecular ion, would lower the index most along its bonds, and can halve the birefringence, though they hardly changed a carbonate's.", "The onsets rest on HSE06's gap, which is too narrow in such crystals, and leave out excitons, which lower a real edge and so take back much of that error, or reverse it. In our two tests, that gap lay 0.3 and 0.4 eV above the measured edge of absorption.", "Coordinates of k are in the reciprocal axes of the conventional cell.", "The remaining notes are on the crystal's structure and ground state.", "In a crystal of molecules, the gap in r²SCAN+rVV10 was typically 35 to 45% narrower than by G₀W₀ in our tests."], "structure": {"cell": {"a": 8.883, "b": 9.086, "c": 9.54, "alpha": 84.98, "beta": 71.24, "gamma": 65.11}, "sites": [["C", "2i", 0.016, 0.2363, 0.186], ["C", "2i", 0.0559, 0.1629, 0.3106], ["C", "2i", 0.0855, 0.8187, 0.1417], ["C", "2i", 0.1501, 0.2465, 0.0661], ["C", "2i", 0.1506, 0.5802, 0.2591], ["C", "2i", 0.2296, 0.0957, 0.3111], ["C", "2i", 0.2597, 0.7956, 0.0914], ["C", "2i", 0.2708, 0.0102, 0.4389], ["C", "2i", 0.2691, 0.396, 0.5254], ["C", "2i", 0.3284, 0.5477, 0.2197], ["C", "2i", 0.3178, 0.3723, 0.6674], ["C", "2i", 0.3533, 0.1174, 0.1852], ["C", "2i", 0.3827, 0.6577, 0.1293], ["C", "2i", 0.4211, 0.8855, 0.4451], ["C", "2i", 0.4183, 0.8192, 0.5943], ["C", "2i", 0.4178, 0.1925, 0.6849], ["C", "2i", 0.4302, 0.3311, 0.3933], ["C", "2i", 0.4541, 0.4038, 0.2632], ["H", "2i", 0.016, 0.073, 0.882], ["H", "2i", 0.0456, 0.8478, 0.5941], ["H", "2i", 0.116, 0.7178, 0.819], ["H", "2i", 0.124, 0.3004, 0.9655], ["H", "2i", 0.1043, 0.4925, 0.3199], ["H", "2i", 0.1639, 0.0477, 0.5431], ["H", "2i", 0.187, 0.3312, 0.5327], ["H", "2i", 0.1911, 0.5243, 0.5143], ["H", "2i", 0.1989, 0.4222, 0.7621], ["H", "2i", 0.2979, 0.8838, 0.0236], ["H", "2i", 0.3292, 0.1333, 0.6969], ["H", "2i", 0.3965, 0.439, 0.6645], ["H", "2i", 0.4162, 0.6503, 0.8177], ["H", "2i", 0.4879, 0.0762, 0.1825], ["H", "2i", 0.4517, 0.1744, 0.7873], ["H", "2i", 0.5194, 0.6368, 0.0901], ["O", "2i", 0.2936, 0.8873, 0.7058], ["N", "2i", 0.0318, 0.7114, 0.2219], ["N", "2i", 0.3154, 0.1914, 0.0664]], "relaxed_in": "r²SCAN+rVV10", "starting_structure": "a measured one from the Crystallography Open Database"}, "values": {"refractive_index_at_long_wavelengths": 1.88, "electronic_permittivity": 3.59, "refractive_index_at_589_nm": 1.99, "refractive_index_at_589_nm_by_polarisation": {"at 35° from b": 1.62, "at 38° from a": 1.89, "at 46° from c": 2.46}, "birefringence_at_long_wavelengths": 0.613, "birefringence_at_589_nm": 0.836, "abbe_number": 8.1, "onset_of_direct_absorption_at_1_per_μm_eV": 3.09, "onset_above_band_gap_eV": 0.24, "onset_of_direct_absorption_at_10_per_μm_eV": 3.26, "direct_absorption_at_589_nm_per_μm": 0, "efficiency_of_an_ideal_solar_cell_0.5_μm_thick_by_direct_absorption_percent": 3.7}, "ground_state": {"method": "r²SCAN+rVV10", "program": "dft", "energy_above_hull_meV_per_atom": 209, "magnetic_order": "none"}, "notes_on_the_results": {"notes": ["Every transition is moved up by 0.75 eV, which makes the least direct gap 2.93 eV, as in HSE06. The band gap in HSE06 is 2.85 eV, and without phonons nothing is absorbed between the two.", "The transition across r²SCAN+rVV10's least direct gap, at the zone-boundary point k = (0, 0, 0.5), is forbidden or nearly so: its Kane energy 2|p|²/m is under 0.01 eV. The first transition at that point whose mean Kane energy is 1 eV or more lies 0.36 eV higher.", "Some polarisation reaches 1 per μm at 3.01 eV, and at 3.28 eV all of them do, a spread of 0.27 eV. The first polarisation lies at 45° from c and the last at 30° from a, 87° apart.", "Up to 10 eV, the mean ε₂, smoothed by 0.1 eV, has 5 peaks, of which the lowest in energy and the most prominent are 7.0 at 3.4 eV, 2.1 at 5.0 eV, 3.0 at 6.3 eV and 2.8 at 7.0 eV.", "The mean indices, the absorption, its onsets and the efficiency are from n and k averaged over the three principal polarisations, whose permittivities are the eigenvalues of the complex tensor. The electronic permittivity is the mean of those eigenvalues in the static limit, and so needn't be the mean index squared.", "Sunlight (AM1.5G) offers 2.7 mA/cm² above the band gap of 2.85 eV, of which a film 500 nm thick on a mirror, with no reflection at its front, absorbs 1.6 by direct transitions. With only the radiative loss of a perfect absorber with that gap, a film's efficiency would be 3.7%.", "The remaining notes are on the crystal's structure and ground state.", "Its volume ends 5% smaller than in the measured structure from which it began. The calculation leaves out thermal and zero-point expansion."]}, "run_times": {"this_property": ["HSE06 single point with band energies (74 atoms, 18 k-points, bands at 7 k-points): 38 s on 32 vCPUs (Intel Xeon).", "r²SCAN+rVV10 single point with independent-particle optics (74 atoms, 36 k-points, 272 bands, k·p interpolation between the k-points): 42 s on 16 vCPUs (AMD EPYC).", "r²SCAN+rVV10 single point with independent-particle optics (74 atoms, 36 k-points, 1 k-point for the optics, 94 empty bands): 69 s on 16 vCPUs (Intel Xeon).", "Together these used 50 vCPU-minutes."]}}